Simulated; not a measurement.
{"formula": "LaTa3O9", "space_group": "P2_1/m", "property": "infrared spectrum", "method": {"name": "r²SCAN, from the harmonic vibrations at Γ and the Born charges", "program": "dft", "known_error": "In our tests of r²SCAN on 200 measured infrared and Raman lines of 41 crystals, half of the frequencies were within 1.6% and nine in ten within 7%, soft ones worst, but no intensity was compared with a measurement."}, "notes": ["By symmetry, the optical modes are 20Ag + 16Bg, seen in Raman spectra alone; and 18Au + 21Bu, seen in infrared spectra alone.", "Only a few kinds of bond are examined in naming a mode's motion, so it may also stretch others.", "The lines are at their harmonic, transverse frequencies, and a negative one is imaginary. Stability away from Γ wasn't calculated. Intensities are areas, averaged over directions and for a mole of the formula as it's written. A relative one has the largest as 100, and is null where symmetry forbids the line. Brackets give the direction of the field that is absorbed. Only the main shares of the kinetic energy are given.", "The values leave out spin–orbit coupling.", "The remaining notes are on the crystal's structure and ground state.", "In a wide-gap oxide of Ti, V, Nb, Ta, Mo or W, the gap in r²SCAN is typically 0 to 15% below the measured edge of absorption, by our tests."], "caution": "Some of these results are doubtful; see the notes after them.", "structure": {"cell": {"a": 5.489, "b": 7.6, "c": 8.212, "beta": 92.32}, "sites": [["La", "2e", 0.0332, 0.25, 0.4348], ["Ta", "2a", 0, 0, 0], ["Ta", "4f", 0.4751, 0.0068, 0.6999], ["O", "2e", 0.0785, 0.25, 0.9875], ["O", "2e", 0.3637, 0.25, 0.6641], ["O", "2e", 0.449, 0.25, 0.3121], ["O", "4f", 0.1595, 0.5504, 0.7888], ["O", "4f", 0.27, 0.535, 0.4682], ["O", "4f", 0.3126, 0.5449, 0.1237]], "relaxed_in": "r²SCAN", "starting_structure": "a calculated one from the Alexandria database"}, "values": {"infrared_active_lines": 39, "strongest_line_cm-1": null, "as_calculated_for_the_unstable_structure": {"strongest_line_cm-1": 625, "its_intensity_km_per_mol": 1961, "total_intensity_km_per_mol": 22795, "highest_polar_longitudinal_frequency_cm-1": 939, "lines": [{"frequency_cm-1": -63, "symmetry": "Au (∥ b)", "relative_intensity": 51, "raman_active": false, "kinetic_energy": "Ta 88%"}, {"frequency_cm-1": 64, "symmetry": "Au (∥ b)", "relative_intensity": 0, "raman_active": false, "kinetic_energy": "Ta 89%"}, {"frequency_cm-1": 72, "symmetry": "Bg", "relative_intensity": null, "raman_active": true, "kinetic_energy": "Ta 98%"}, {"frequency_cm-1": 80, "symmetry": "Ag", "relative_intensity": null, "raman_active": true, "kinetic_energy": "La 86%"}, {"frequency_cm-1": 87, "symmetry": "Au (∥ b)", "relative_intensity": 0, "raman_active": false, "kinetic_energy": "Ta 90%"}, {"frequency_cm-1": 102, "symmetry": "Bu (⊥ b)", "relative_intensity": 6, "raman_active": false, "kinetic_energy": "La 74%, Ta 19%"}, {"frequency_cm-1": 115, "symmetry": "Au (∥ b)", "relative_intensity": 64, "raman_active": false, "kinetic_energy": "Ta 53%, La 27%, O 20%"}, {"frequency_cm-1": 121, "symmetry": "Ag", "relative_intensity": null, "raman_active": true, "kinetic_energy": "La 54%, Ta 36%"}, {"frequency_cm-1": 130, "symmetry": "Bu (⊥ b)", "relative_intensity": 9, "raman_active": false, "kinetic_energy": "Ta 45%, La 31%, O 24%"}, {"frequency_cm-1": 132, "symmetry": "Au (∥ b)", "relative_intensity": 88, "raman_active": false, "kinetic_energy": "La 43%, O 36%, Ta 20%"}, {"frequency_cm-1": 139, "symmetry": "Bg", "relative_intensity": null, "raman_active": true, "kinetic_energy": "Ta 62%, La 23%"}, {"frequency_cm-1": 143, "symmetry": "Ag", "relative_intensity": null, "raman_active": true, "kinetic_energy": "La 42%, Ta 32%, O 26%"}, {"frequency_cm-1": 151, "symmetry": "Bu (⊥ b)", "relative_intensity": 3, "raman_active": false, "kinetic_energy": "Ta 56%, O 29%, La 15%"}, {"frequency_cm-1": 163, "symmetry": "Bg", "relative_intensity": null, "raman_active": true, "kinetic_energy": "Ta 72%, La 19%"}, {"frequency_cm-1": 166, "symmetry": "Ag", "relative_intensity": null, "raman_active": true, "kinetic_energy": "Ta 53%, O 43%"}, {"frequency_cm-1": 166, "symmetry": "Bu (⊥ b)", "relative_intensity": 62, "raman_active": false, "kinetic_energy": "O 48%, Ta 47%"}, {"frequency_cm-1": 174, "symmetry": "Bu (⊥ b)", "relative_intensity": 63, "raman_active": false, "kinetic_energy": "O 43%, Ta 30%, La 27%"}, {"frequency_cm-1": 176, "symmetry": "Au (∥ b)", "relative_intensity": 2, "raman_active": false, "kinetic_energy": "Ta 62%, O 33%"}, {"frequency_cm-1": 188, "symmetry": "Ag", "relative_intensity": null, "raman_active": true, "kinetic_energy": "O 62%, Ta 33%"}, {"frequency_cm-1": 195, "symmetry": "Bu (⊥ b)", "relative_intensity": 34, "raman_active": false, "kinetic_energy": "O 71%, Ta 24%"}, {"frequency_cm-1": 198, "symmetry": "Au (∥ b)", "relative_intensity": 12, "raman_active": false, "kinetic_energy": "Ta 53%, O 46%"}, {"frequency_cm-1": 200, "symmetry": "Ag", "relative_intensity": null, "raman_active": true, "kinetic_energy": "O 73%, Ta 23%"}, {"frequency_cm-1": 202, "symmetry": "Bg", "relative_intensity": null, "raman_active": true, "kinetic_energy": "La 54%, O 24%, Ta 22%"}, {"frequency_cm-1": 217, "symmetry": "Bu (⊥ b)", "relative_intensity": 15, "raman_active": false, "kinetic_energy": "Ta 69%, O 30%"}, {"frequency_cm-1": 233, "symmetry": "Bu (⊥ b)", "relative_intensity": 25, "raman_active": false, "kinetic_energy": "O 87%"}, {"frequency_cm-1": 237, "symmetry": "Au (∥ b)", "relative_intensity": 28, "raman_active": false, "kinetic_energy": "O 85%"}, {"frequency_cm-1": 241, "symmetry": "Ag", "relative_intensity": null, "raman_active": true, "kinetic_energy": "O 48%, Ta 48%"}, {"frequency_cm-1": 249, "symmetry": "Bg", "relative_intensity": null, "raman_active": true, "kinetic_energy": "O 74%, Ta 25%"}, {"frequency_cm-1": 251, "symmetry": "Bu (⊥ b)", "relative_intensity": 27, "raman_active": false, "kinetic_energy": "O 92%"}, {"frequency_cm-1": 270, "symmetry": "Ag", "relative_intensity": null, "raman_active": true, "kinetic_energy": "O 94%"}, {"frequency_cm-1": 283, "symmetry": "Bg", "relative_intensity": null, "raman_active": true, "kinetic_energy": "O 96%"}, {"frequency_cm-1": 301, "symmetry": "Bu (⊥ b)", "relative_intensity": 4, "raman_active": false, "kinetic_energy": "O 72%, Ta 27%"}, {"frequency_cm-1": 302, "symmetry": "Ag", "relative_intensity": null, "raman_active": true, "kinetic_energy": "O 99%"}, {"frequency_cm-1": 315, "symmetry": "Bu (⊥ b)", "relative_intensity": 76, "raman_active": false, "kinetic_energy": "O 63%, Ta 35%"}, {"frequency_cm-1": 316, "symmetry": "Au (∥ b)", "relative_intensity": 5, "raman_active": false, "kinetic_energy": "O 94%"}, {"frequency_cm-1": 321, "symmetry": "Ag", "relative_intensity": null, "raman_active": true, "kinetic_energy": "O 75%, Ta 25%"}, {"frequency_cm-1": 322, "symmetry": "Bu (⊥ b)", "relative_intensity": 23, "raman_active": false, "kinetic_energy": "O 85%"}, {"frequency_cm-1": 324, "symmetry": "Au (∥ b)", "relative_intensity": 40, "raman_active": false, "kinetic_energy": "O 89%"}, {"frequency_cm-1": 331, "symmetry": "Au (∥ b)", "relative_intensity": 23, "raman_active": false, "kinetic_energy": "O 65%, Ta 35%"}, {"frequency_cm-1": 337, "symmetry": "Bu (⊥ b)", "relative_intensity": 11, "raman_active": false, "kinetic_energy": "O 90%"}, {"frequency_cm-1": 337, "symmetry": "Bg", "relative_intensity": null, "raman_active": true, "kinetic_energy": "O 93%"}, {"frequency_cm-1": 341, "symmetry": "Ag", "relative_intensity": null, "raman_active": true, "kinetic_energy": "O 90%"}, {"frequency_cm-1": 354, "symmetry": "Ag", "relative_intensity": null, "raman_active": true, "kinetic_energy": "O 93%"}, {"frequency_cm-1": 359, "symmetry": "Bg", "relative_intensity": null, "raman_active": true, "kinetic_energy": "O 98%"}, {"frequency_cm-1": 368, "symmetry": "Au (∥ b)", "relative_intensity": 0, "raman_active": false, "kinetic_energy": "O 97%"}, {"frequency_cm-1": 372, "symmetry": "Bu (⊥ b)", "relative_intensity": 13, "raman_active": false, "kinetic_energy": "O 87%"}, {"frequency_cm-1": 386, "symmetry": "Ag", "relative_intensity": null, "raman_active": true, "kinetic_energy": "O 97%"}, {"frequency_cm-1": 386, "symmetry": "Bu (⊥ b)", "relative_intensity": 12, "raman_active": false, "kinetic_energy": "O 81%, Ta 18%"}, {"frequency_cm-1": 407, "symmetry": "Bg", "relative_intensity": null, "raman_active": true, "kinetic_energy": "O 97%"}, {"frequency_cm-1": 408, "symmetry": "Ag", "relative_intensity": null, "raman_active": true, "kinetic_energy": "O 98%"}, {"frequency_cm-1": 420, "symmetry": "Bu (⊥ b)", "relative_intensity": 14, "raman_active": false, "kinetic_energy": "O 85%"}, {"frequency_cm-1": 444, "symmetry": "Bu (⊥ b)", "relative_intensity": 11, "raman_active": false, "kinetic_energy": "O 89%"}, {"frequency_cm-1": 446, "symmetry": "Ag", "relative_intensity": null, "raman_active": true, "kinetic_energy": "O 98%"}, {"frequency_cm-1": 448, "symmetry": "Bg", "relative_intensity": null, "raman_active": true, "kinetic_energy": "O 99%", "motion": "stretches Ta–O"}, {"frequency_cm-1": 457, "symmetry": "Au (∥ b)", "relative_intensity": 44, "raman_active": false, "kinetic_energy": "O 97%", "motion": "stretches Ta–O"}, {"frequency_cm-1": 466, "symmetry": "Ag", "relative_intensity": null, "raman_active": true, "kinetic_energy": "O 99%"}, {"frequency_cm-1": 471, "symmetry": "Bu (⊥ b)", "relative_intensity": 54, "raman_active": false, "kinetic_energy": "O 94%", "motion": "stretches Ta–O"}, {"frequency_cm-1": 478, "symmetry": "Ag", "relative_intensity": null, "raman_active": true, "kinetic_energy": "O 98%", "motion": "stretches Ta–O"}, {"frequency_cm-1": 480, "symmetry": "Au (∥ b)", "relative_intensity": 10, "raman_active": false, "kinetic_energy": "O 97%", "motion": "stretches Ta–O"}, {"frequency_cm-1": 536, "symmetry": "Bg", "relative_intensity": null, "raman_active": true, "kinetic_energy": "O 99%", "motion": "stretches Ta–O"}, {"frequency_cm-1": 546, "symmetry": "Bu (⊥ b)", "relative_intensity": 47, "raman_active": false, "kinetic_energy": "O 93%"}, {"frequency_cm-1": 574, "symmetry": "Au (∥ b)", "relative_intensity": 90, "raman_active": false, "kinetic_energy": "O 99%", "motion": "stretches Ta–O"}, {"frequency_cm-1": 579, "symmetry": "Bg", "relative_intensity": null, "raman_active": true, "kinetic_energy": "O 99%", "motion": "stretches Ta–O"}, {"frequency_cm-1": 584, "symmetry": "Au (∥ b)", "relative_intensity": 7, "raman_active": false, "kinetic_energy": "O 99%", "motion": "stretches Ta–O"}, {"frequency_cm-1": 611, "symmetry": "Bg", "relative_intensity": null, "raman_active": true, "kinetic_energy": "O 99%", "motion": "stretches Ta–O"}, {"frequency_cm-1": 625, "symmetry": "Bu (⊥ b)", "relative_intensity": 100, "raman_active": false, "kinetic_energy": "O 96%", "motion": "stretches Ta–O"}, {"frequency_cm-1": 633, "symmetry": "Ag", "relative_intensity": null, "raman_active": true, "kinetic_energy": "O 99%", "motion": "stretches Ta–O"}, {"frequency_cm-1": 660, "symmetry": "Ag", "relative_intensity": null, "raman_active": true, "kinetic_energy": "O 98%", "motion": "stretches Ta–O"}, {"frequency_cm-1": 675, "symmetry": "Au (∥ b)", "relative_intensity": 1, "raman_active": false, "kinetic_energy": "O 96%", "motion": "stretches Ta–O"}, {"frequency_cm-1": 693, "symmetry": "Bg", "relative_intensity": null, "raman_active": true, "kinetic_energy": "O 97%", "motion": "stretches Ta–O"}, {"frequency_cm-1": 822, "symmetry": "Bu (⊥ b)", "relative_intensity": 87, "raman_active": false, "kinetic_energy": "O 98%", "motion": "stretches Ta–O"}, {"frequency_cm-1": 874, "symmetry": "Bg", "relative_intensity": null, "raman_active": true, "kinetic_energy": "O 100%", "motion": "stretches Ta–O"}, {"frequency_cm-1": 879, "symmetry": "Au (∥ b)", "relative_intensity": 0, "raman_active": false, "kinetic_energy": "O 100%", "motion": "stretches Ta–O"}, {"frequency_cm-1": 941, "symmetry": "Ag", "relative_intensity": null, "raman_active": true, "kinetic_energy": "O 98%", "motion": "stretches Ta–O"}, {"frequency_cm-1": 963, "symmetry": "Bg", "relative_intensity": null, "raman_active": true, "kinetic_energy": "O 99%", "motion": "stretches Ta–O"}]}}, "ground_state": {"method": "r²SCAN", "program": "dft", "energy_above_hull_meV_per_atom": 0, "magnetic_order": "none"}, "notes_on_the_results": {"notes": ["The second strongest line, at 574 cm⁻¹, is 90% as strong as the strongest, so a small error could make them change places. No line or strength counts as a value, since the structure is unstable.", "The Born charges, as means over directions and each element's atoms, are 4.38 for La, 7.31 for Ta and −2.92 for O. A line's dipole needn't follow from the mean Born charges, since their principal values run from 3.49 to 5.29 for La, from 6.28 to 9.30 for Ta and from −7.05 to −1.07 for O.", "An imaginary frequency means that in r²SCAN the crystal would distort along that vibration. Moving the atoms along the vibration at 63i cm⁻¹ would lower the space group to P2_1."]}, "run_times": {"this_property": ["r²SCAN DFPT Γ-point phonons, permittivity and Born charges with their ground state (26 atoms, 24 k-points, further k-points of its own for the field's response): 81 s on 16 vCPUs (AMD EPYC)."]}}